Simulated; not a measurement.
{"formula": "WMn4Ir", "space_group": "F-43m", "property": "magnetic moments under pressure", "method": {"name": "r²SCAN, from cells of slightly less and more volume with the shape and atoms relaxed, at 0 K", "program": "dft", "known_error": "In our tests of r²SCAN on three strongly magnetic metals, the net moment's fall with pressure was within 12% of the measured one in two of them, but three times too small in YFe₂, and in 29 crystals whose d ln m/d ln V was 1 or more, another meta-GGA found no magnetic order in half, and typically differed by a factor of two in the rest."}, "notes": ["r²SCAN can give V, Cr or Mn moments that are too large, or that the real metal lacks, and may then make it far too soft. In one test, on ten metals in which a third or more of the atoms were of those elements and had at least 1 μB, three bulk moduli were 24 to 43% below the measured ones, and the rest within 18%.", "The values leave out spin–orbit coupling.", "The remaining notes are on the crystal's structure and ground state.", "r²SCAN can give a metal moments that are too large, or that the real one lacks, and can choose the wrong order."], "caution": "The crystal's structure or ground state is in some doubt; see the notes after the results.", "structure": {"cell": {"a": 6.72}, "sites": [["W", "4a", 0, 0, 0], ["Mn", "16e", 0.6242, 0.6242, 0.6242], ["Ir", "4c", 0.25, 0.25, 0.25]], "relaxed_in": "r²SCAN", "starting_structure": "a calculated one from the Alexandria database"}, "values": {"log_moment_slope_with_log_volume": 2.3, "hydrostatic_bulk_modulus_GPa": 192}, "ground_state": {"method": "r²SCAN", "program": "dft", "energy_above_hull_meV_per_atom": 294, "magnetic_order": "antiferromagnetic"}, "notes_on_the_results": {"notes": ["With 2% less and more volume (steps of 0.02 in ln V), and the shape and atoms relaxed, in the same magnetic order, the pressure changes by +4.02 and −3.64 GPa, which is a bulk modulus of 192 GPa.", "The integral of the spin density's size, which is 1.70 μB per atom, changes by −4.70% when squeezed and by +4.49% when stretched, so d ln m/d ln V is 2.30.", "The remaining notes are on the crystal's structure and ground state.", "In its magnetic order, a distortion strains the crystal by up to 1.1% and shifts atoms by up to 0.01 Å, which is averaged out in the structure that is given."]}, "run_times": {"this_property": ["r²SCAN relaxation in a fixed cell, 5 runs (6 atoms, 1,152 k-points, spin-polarised): from 26 s (2 steps) to 44 s (3 steps) on 16 vCPUs (Intel Xeon), summing to 2.8 min."]}}